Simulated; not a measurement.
{"formula": "BaSbTe3", "space_group": "P2_12_12_1", "property": "orbital make-up of the electronic states", "method": {"name": "r²SCAN+rVV10, with Löwdin's projections of the states", "program": "our DFT code", "known_error": "In our tests on 61 crystals, our DFT code and VASP agreed within 0.05 eV on a centre and 1 point on a share nine times in ten, but another choice of orbitals often changes a share by 10 to 60% of itself, and typically moves a centre by 0.1 eV, or by 0.3 for an early metal's d and 0.7 for a metal's p."}, "notes": ["Our DFT code projects the states on free atoms' orbitals, made orthogonal by Löwdin's method, and our own script averages over energy, so counts and shares are approximate.", "A shell's centre is the mean energy of the middle 80% of its filled states, over all its element's atoms, and its marks are the means around their 10% and 90% points. Its count includes its share of the bonds, so a formally empty shell has one too.", "Energies are from the valence-band top, and states are counted down to −17 eV. A shell may have gaps between its marks, so its centre is a mean and needn't be a level. Weight in a distant band can pull a mark far out, and the centre too.", "The shares of the highest filled and the lowest empty state are means over any states that are degenerate with them. Those within 0.3 eV can differ, since a flatter band nearby can outweigh that state.", "The rest of the states lies in shells that aren't named, such as most elements' outer s, or in no orbital, as between the atoms. Most metals' empty p shells aren't projected on, so their neighbours' counts and shares take in part of that weight.", "The empty d shell of Ba is projected on for the shares, and not for the counts.", "The d shell of Ba is wide enough to take in part of the neighbours' states, so its weight in the filled states can be too high.", "These states are calculated without spin–orbit coupling, which would split Ba 5p, Sb 5p and Te 5p.", "The remaining notes are on the crystal's structure and ground state.", "Without spin–orbit coupling, a narrow gap in r²SCAN+rVV10 of a compound of Sb, Te, Hg or Tl can be too wide as well as too narrow."], "values": {"filled_shells": {"Ba 5p": {"electrons_per_atom": 6.0, "centre_eV": -13.13, "lower_mark_eV": -13.4, "upper_mark_eV": -12.2}, "Sb 5s": {"electrons_per_atom": 1.9, "centre_eV": -8.88, "lower_mark_eV": -12.0, "upper_mark_eV": -2.5}, "Sb 5p": {"electrons_per_atom": 2.7, "centre_eV": null, "lower_mark_eV": null, "upper_mark_eV": -1.7}, "Te 5s": {"electrons_per_atom": 1.9, "centre_eV": -10.69, "lower_mark_eV": -12.3, "upper_mark_eV": -7.6}, "Te 5p": {"electrons_per_atom": 4.6, "centre_eV": -2.14, "lower_mark_eV": -4.7, "upper_mark_eV": -0.7}}, "shares_within_0.3_eV_of_the_valence_band_top_percent": {"Te 5p": 77, "Sb 5s": 11, "Sb 5p": 5, "Ba 5d": 3, "Te 5s": 1, "the rest": 2}, "shares_within_0.3_eV_of_the_conduction_band_bottom_percent": {"Te 5p": 47, "Sb 5p": 36, "Te 5s": 7, "Ba 5d": 4, "Sb 5s": 2, "the rest": 5}, "shares_of_the_highest_filled_state_percent": {"Te 5p": 77, "Sb 5s": 15, "Ba 5d": 3, "Sb 5p": 2, "Te 5s": 1, "the rest": 2}, "shares_of_the_lowest_empty_state_percent": {"Sb 5p": 41, "Te 5p": 40, "Te 5s": 10, "Ba 5d": 4, "the rest": 5}}, "structure": {"cell": {"a": 4.582, "b": 17.072, "c": 18.172}, "sites": [["Ba", "4a", 0.234, 0.1045, 0.4047], ["Ba", "4a", 0.2397, 0.9591, 0.1671], ["Sb", "4a", 0.219, 0.2828, 0.8007], ["Sb", "4a", 0.2245, 0.3687, 0.0287], ["Te", "4a", 0.1935, 0.7111, 0.807], ["Te", "4a", 0.2066, 0.2364, 0.5595], ["Te", "4a", 0.223, 0.8228, 0.5927], ["Te", "4a", 0.237, 0.898, 0.3682], ["Te", "4a", 0.2369, 0.4342, 0.7319], ["Te", "4a", 0.2462, 0.4741, 0.4743]], "relaxed_in": "r²SCAN+rVV10", "starting_structure": "a measured one from the Crystallography Open Database"}, "ground_state": {"method": "r²SCAN+rVV10", "program": "our DFT code", "energy_above_hull_meV_per_atom": 0, "magnetic_order": "none"}, "notes_on_the_results": {"notes": ["Part of Sb 5p lies far down, among the s bands, which pull its lower mark down to −8.9 eV, and can pull its centre too, which comes out at −3.64 eV, so neither is given as a value.", "The highest energy at which Ba 5p holds most of the states is −12.76 eV, and the next band begins 0.05 eV above that."]}, "run_times": {"this_property": ["Our DFT code, r²SCAN+rVV10 single point with density of states, 2 runs (40 atoms, 63 k-points, 144-point k-mesh for the density of states): 14 to 16 min each on 16 vCPUs (AMD EPYC).", "Of these, the runs added for the analysis of the shells (methods run: r²SCAN+rVV10) used 3.8 vCPU-hours.", "Of these, the runs added for the analysis of the band edges (methods run: r²SCAN+rVV10) used 4.2 vCPU-hours.", "A calculation may also rest on runs that weren't added for it."]}}